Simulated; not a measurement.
{"formula": "Cu3Co4ZrO12", "space_group": "Immm", "property": "magnetic ground state among collinear orders", "method": {"name": "r²SCAN+U (U = 3 eV on Cu and 2.3 eV on Co)", "program": "dft", "known_error": "It can choose the wrong order, or give one to a crystal that really has none, and on three antiferromagnets of divalent Cu in our tests, r²SCAN with a U made the strongest coupling 1.3 to 1.9 times the measured one. Its competing phases and elements may have used any of our builds. Put on one zero, their energies agreed within 0.13 meV per atom in nine of ten, but about one magnetic run in fifty ended in another state."}, "notes": ["The moments are spins alone, and a site's is that within a sphere whose radius is about 0.4 of its atom's shortest bond.", "A label such as Cu3 counts that element's sites, in the structure's order.", "The polarisation is averaged over about 0.1 eV.", "With a U, an order of the d orbitals can distort a crystal far more than it really does."], "caution": "Some of these results are doubtful; see the notes after them.", "structure": {"cell": {"a": 7.045, "b": 7.081, "c": 7.131}, "sites": [["Cu", "2a", 0, 0, 0], ["Cu", "2b", 0, 0.5, 0.5], ["Cu", "2c", 0.5, 0.5, 0], ["Co", "8k", 0.25, 0.25, 0.25], ["Zr", "2d", 0.5, 0, 0.5], ["O", "8l", 0, 0.3302, 0.2869], ["O", "8m", 0.2026, 0, 0.3323], ["O", "8n", 0.1732, 0.1989, 0]], "relaxed_in": "r²SCAN+U (U = 3 eV on Cu and 2.3 eV on Co)", "starting_structure": "a calculated one from the Open Quantum Materials Database"}, "values": {"magnetic_order": "ferromagnetic", "kind_of_order_is_decided_in_this_method": true, "net_moment_μB_per_formula_unit": 1.0, "magnetisation_T": 0.065, "site_moments_μB": {"Cu3": 0.03, "Cu2": 0.64, "O1": 0.06}, "spin_polarisation_at_fermi_level_percent": 60, "list_of_orders": [{"order": "parallel spins", "energy_meV_per_magnetic_atom": 0}, {"order": "no moments", "energy_meV_per_magnetic_atom": 390}, {"order": "parallel spins (0.5 μB on Cu and 1.7 μB on Co)", "energy_meV_per_magnetic_atom": 1216}, {"order": "spins opposed in half of the Co–Cu3 pairs at 3.07 Å, half of the Co–Cu2 pairs at 3.07 Å, all of the Co–Co pairs at 3.52 Å, all at 3.54 Å and none at 3.57 Å (0.6 μB on Cu and 1.6 μB on Co)", "energy_meV_per_magnetic_atom": 1957}]}, "ground_state": {"method": "r²SCAN+U", "program": "dft", "energy_above_hull_meV_per_atom": 94}, "notes_on_the_results": {"notes": ["By their coarse meshes of k-points, the list's energies can be several meV off.", "The crystal's relaxation began in space group Im-3 with 20 atoms in the primitive cell, and didn't keep that symmetry.", "This is the lowest state found from 26 collinear starts. The list's distances and energies, per magnetic atom, are from rougher runs with fewer k-points, on the structure relaxed from parallel spins. With the two compared states relaxed and with the full k-points, the best other state lies 301 meV per magnetic atom higher. The list leaves out further states, from +1301 up. The atoms that count as magnetic here are 1/3 of the Cu.", "The electrons with a U may settle in several states, and this is the lowest that a search found in this cell. The orbitals with a U have less symmetry than the starting structure, and the atoms were free to follow. A run that starts from free atoms' orbitals, with high parallel spins, ends instead in another metallic state with moments of 1.8 μB. That lies 58 meV per atom above the lowest state that a search of the orbitals finds, with both on a starting guess that a learned potential had relaxed and DFT hadn't.", "The minority spin has a gap of 0.63 eV, with the Fermi level within 0.05 eV of its upper edge.", "The crystal comes out as a metal with its U, which suits insulators: a U favours moments, and an order of charges or orbitals that would open a gap can be missed."]}}